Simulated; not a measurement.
{"formula": "TaNb6Zn", "space_group": "Amm2", "property": "Bader charges", "method": {"name": "r²SCAN, with Bader's analysis of the density", "program": "our DFT code", "known_error": "In our tests on over 100 crystals, our DFT code's and VASP's mean charges of an element differed by 0.01 e in the median, and by about 0.3 e at most, in perchlorates, where our DFT code's match a calculation with all the electrons."}, "notes": ["Sites are numbered by element in the order of the structure's list, and are given only where an element's atoms differ by 0.05 e or more.", "A Bader charge is not an oxidation state: in a salt it's usually smaller, and in an alloy it also counts how the atoms share the space.", "Our own script averages the atoms' charges, and gives any maximum of the density on a bond between two like atoms of a non-metal or metalloid to those atoms.", "Electrons between the atoms, as in an electride, count as an atom's unless the density has a maximum there.", "The values leave out spin–orbit coupling."], "values": {"mean_charges_e": {"Ta": 0.04, "Nb": 0.12, "Zn": -0.74}, "charges_of_unlike_sites_e": {"Nb1": 0.16, "Nb2": 0.02, "Nb3": 0.21, "Nb4": 0.06}, "mean_basin_volumes_Å3": {"Ta": 18.8, "Nb": 17.5, "Zn": 17.1}}, "structure": {"cell": {"a": 3.363, "b": 9.161, "c": 9.152}, "sites": [["Ta", "2a", 0, 0, 0], ["Nb", "2a", 0, 0, 0.4973], ["Nb", "2b", 0.5, 0, 0.2479], ["Nb", "4d", 0, 0.2476, 0.2482], ["Nb", "4e", 0.5, 0.2494, 0.498], ["Zn", "2b", 0.5, 0, 0.7496]], "relaxed_in": "r²SCAN", "starting_structure": "a calculated one from the Alexandria database"}, "ground_state": {"method": "r²SCAN", "program": "our DFT code", "energy_above_hull_meV_per_atom": 53, "magnetic_order": "none"}, "run_times": {"this_property": ["Our DFT code, r²SCAN single point with Bader charges (8 atoms, 640 k-points): 92 s on 4 vCPUs (Intel Xeon)."]}}